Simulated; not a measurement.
{"formula": "Ca2CoRhSn4", "space_group": "Amm2", "property": "surface energy and work function", "of": {"face": "(0 1 0)", "termination": "Ca2CoRhSn4, with Ca2CoRhSn4 at 2.14 Å beneath it as cut"}, "method": {"name": "r²SCAN on a slab", "program": "dft", "known_error": "In our r²SCAN tests on four faces of Fe and Ni, work functions were 0.25 to 1.0 eV too low, and Fe's mean surface energy matched measurement; other magnets' are untested."}, "notes": ["The slab was started in the crystal's magnetic order, and no other was tried at the face.", "The surface stress is rough: in our test on one face of a metal, it went from 0.8 to 1.9 N/m with the mesh and the thickness.", "The moments are sizes, for each element's outermost atoms, however deep those lie. Each is within a sphere whose radius is about 0.4 of its atom's shortest bond, so a change in that bond at the face changes the value by that alone.", "The cut breaks 19.7 Ca–Sn (3.19 to 3.52 Å), 4.9 Co–Sn (2.69 Å), 4.9 Rh–Sn (2.73 Å), 4.9 Sn–Sn (3.18 Å), 2.5 Ca–Co (3.27 Å) and 2.5 Ca–Rh (3.26 Å) bonds per nm², for the two new faces together.", "The slab is bare and stoichiometric. A learned potential (PET-OMat) chose its cut and starting positions, from which r²SCAN relaxed it. A reconstruction may have been missed, and no other thickness was tried.", "The values leave out spin–orbit coupling.", "The remaining notes are on the crystal's structure and ground state.", "r²SCAN puts the magnetic metals Cr, Fe and Co too low in energy beside many of their compounds, so one that has been made can seem unstable, most of all where that element is among its competing phases."], "caution": "Some of these results are doubtful; see the notes after them.", "structure": {"cell": {"a": 7.41, "b": 4.28, "c": 10.987}, "sites": [["Ca", "2a", 0, 0, 0], ["Ca", "2b", 0.5, 0, 0.1269], ["Co", "2a", 0, 0, 0.2747], ["Rh", "2b", 0.5, 0, 0.851], ["Sn", "4c", 0.1973, 0, 0.7101], ["Sn", "4c", 0.2923, 0, 0.4142]], "relaxed_in": "r²SCAN", "starting_structure": "a calculated one from the Open Quantum Materials Database", "slab": {"atoms": 80, "thickness_A": 10.7, "surface_cell": {"a": 7.41, "b": 21.97, "gamma": 90.0}}}, "values": {"surface_energy_J_per_m2": 1.03, "work_function_eV": 3.94, "tensile_surface_stress_averaged_over_directions_N_per_m": 1.5, "outer_atoms_move_out_from_slab_middle_A": {"Co": -0.11, "Sn": 0.15, "Ca": 0.05, "Rh": -0.15}, "moment_within_spheres_of_topmost_atoms_μB": {"Co": 1.58}, "their_moment_within_spheres_in_the_crystal_μB": {"Co": 0.78}}, "ground_state": {"method": "r²SCAN", "program": "dft", "energy_above_hull_meV_per_atom": 55, "magnetic_order": "antiferromagnetic"}, "notes_on_the_results": {"notes": ["The final run leaves forces of up to 0.28 eV/Å, so the slab isn't fully relaxed.", "The remaining notes are on the crystal's structure and ground state.", "Only some starts reach its moments, and DFT often gives such a metal moments that the real one lacks, so this one's may not be real."]}, "run_times": {"this_property": ["The learned potential PET-OMat, first guess at the structure, which DFT may not use (16 atoms): 7 s on 4 vCPUs (AMD EPYC).", "The learned potential PET-OMat, screening and relaxations of candidate slabs, 3 runs (at most 96 atoms): from 39 s (1 face) to 3.9 min (14 faces) on 16 vCPUs, summing to 5.7 min.", "r²SCAN relaxation in a fixed cell, 4 runs (spin-polarised, cell with vacuum): from 88 s (32 atoms, 25 k-points, 5 steps) to 23 min (80 atoms, 10 k-points, 8 steps) on 16 vCPUs, summing to 34 min.", "r²SCAN single point, 7 runs (spin-polarised): from 95 s (16 atoms, 672 k-points) to 15 min (80 atoms, 24 k-points, cell with vacuum) on 16 vCPUs, summing to 35 min.", "Together these used 20 vCPU-hours.", "These runs were for 4 cuts of its faces together."]}}